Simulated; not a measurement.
{"formula": "Rb4VS4", "space_group": "P4_2/nmc", "property": "relaxed structure and formation energy", "method": {"name": "r²SCAN+rVV10", "program": "dft"}, "notes": ["A learned potential took the relaxation's first steps, and DFT finished it. No distortion of lower symmetry was looked for, except any that an order of spins or orbitals brings, so the crystal may be unstable against one.", "The hull is built from a list of measured and predicted phases of these elements, in the same method. Most of those were relaxed by a learned potential and then loosely by DFT, which in a few left the potential's cell as it was.", "In our tests the cohesive energies of 22 transition metals missed by 0.4 eV per atom on average, and a compound carries its elements' errors in proportion.", "The formation energy is relative to bcc Rb, bcc V and orthorhombic S₈.", "Our list of phases has no other structure of this formula, so none was compared.", "Without a U, the gap in r²SCAN+rVV10 of a compound with moments on an open d shell can be several times too narrow.", "r²SCAN+rVV10 can choose the wrong magnetic order, or give one to a crystal that really has none."], "caution": "Some of these results are doubtful; see the notes after them.", "structure": {"origin_choice": 2, "cell": {"a": 9.09, "c": 6.933}, "sites": [["Rb", "8g", 0.25, 0.0286, 0.6014], ["V", "2a", 0.75, 0.25, 0.75], ["S", "8g", 0.25, 0.5441, 0.0759]], "relaxed_in": "r²SCAN+rVV10", "before_relaxation": {"source": "a calculated one from the Alexandria database", "space_group": "P4_2/nmc", "origin_choice": 2, "cell": {"a": 9.213, "c": 7.103}, "sites": [["Rb", "8g", 0.25, 0.0274, 0.601], ["V", "2a", 0.75, 0.25, 0.75], ["S", "8g", 0.25, 0.5478, 0.0746]]}}, "values": {"formation_energy_eV_per_atom": -1.354, "energy_above_hull_meV_per_atom": 0, "cohesive_energy_eV_per_atom": 3.64, "band_gap_eV": 0.41, "gap_is_direct": false, "least_direct_gap_eV": 0.45, "density_g_per_cm3": 3.02, "volume_Å3_per_atom": 31.83, "magnetic_order": "ferromagnetic", "kind_of_order_is_decided_in_this_method": false, "net_moment_μB_per_formula_unit": 1.0, "dimensions_of_bonding": 3, "is_polar": false, "nearest_neighbours_Å": {"V–S": 2.23, "Rb–S": 3.35}, "neighbours": {"Rb": "6 S at 3.35 to 3.70 Å and 1 V at 3.51 Å", "V": "4 S at 2.23 Å [VS₄ tetrahedron, angles 107 to 114°]", "S": "1 V at 2.23 Å and 6 Rb at 3.35 to 3.70 Å"}, "lowest_mixture_of_other_formulas": [{"formula": "Rb5V2S6", "space_group": "C2/c", "share_of_atoms": 0.481, "formation_energy_eV_per_atom": -1.365, "structure_is_by_analogy": true}, {"formula": "Rb3VS4", "space_group": "Pnma", "share_of_atoms": 0.296, "formation_energy_eV_per_atom": -1.405, "structure_is_from": "the Materials Project"}, {"formula": "Rb2S", "space_group": "Fm-3m", "share_of_atoms": 0.222, "formation_energy_eV_per_atom": -1.227, "structure_is_from": "the Materials Project"}], "energy_above_that_mixture_meV_per_atom": -8}, "notes_on_the_results": {"notes": ["The relaxed crystal is itself among the listed phases, one from Alexandria.", "The magnetic order is undecided, since the lowest states are too close to rank with confidence.", "The gap depends on the order: in r²SCAN+rVV10 and on the same k-points, another state, with opposed spins and no net moment, has a gap that is 0.08 eV wider.", "The band gap is indirect, from Γ to A. Both edges of the gap belong to the majority spin. The least direct gap within one spin lies at Γ."], "on_the_method": {"known_error": "On compounds with a large volume per atom in our tests, it missed measured formation enthalpies by 0.06 eV per atom and volumes by 1.7% on average. Its competing phases and elements may have used any of our builds. Put on one zero, their energies agreed within 0.13 meV per atom in nine of ten, but about one magnetic run in fifty ended in another state."}}, "run_times": {"relaxation_and_ground_state": ["The learned potential PET-OMat, first guess at the structure, which DFT may not use (18 atoms): 8 s on 4 vCPUs (AMD EPYC).", "r²SCAN+rVV10 single point, 2 runs (18 atoms): 24 s (54 k-points, light settings) and 55 s (16 k-points, spin-polarised) on 4 vCPUs (Intel Xeon).", "r²SCAN+rVV10 single point, 9 runs (spin-polarised): from 7 s (18 atoms, 64 k-points, light settings) to 54 s (36 atoms, 32 k-points) on 16 vCPUs, summing to 2.6 min.", "r²SCAN+rVV10 relaxation (18 atoms, 36 k-points, spin-polarised, 5 steps): 10 s on 16 vCPUs (AMD EPYC).", "r²SCAN+rVV10 single point with band energies, 2 runs (18 atoms, 64 k-points, spin-polarised): 15 s (bands at 22 k-points) and 38 s (bands at 48 k-points) on 16 vCPUs.", "Together these used 65 vCPU-minutes."]}}